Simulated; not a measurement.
{"material": "GaN: its faces' surface energies, its particles' shapes, and the sizes at which its phases cross", "method": "Worked out from our plane-wave PAW calculations of free films in VASP 6.6.1, whose r²SCAN+rVV10 structures were searched with the learned potential PET-MAD. The other functionals are single points on those. One-shot HSE06 is HSE06's energy and levels on r²SCAN+rVV10's orbitals, without self-consistency. A face's surface energy is the mean of its film's two sides, from the thickest film over 1.15 nm that kept its phase, and the lowest of its endings and cells, of which a larger bare one has to gain 0.025 J/m². A polar face counts only with ions that cancel most of its bound charge. A film's energy is its crystal's plus twice its lowest face's, and a particle's is its crystal's plus that of its Wulff shape over the listed faces alone. Phases are compared at equal numbers of cations, and a size is the thickness, or the diameter of a sphere, at the wurtzite (P6₃mc) phase's density. This leaves out edges, surface stress, vibrations, strain, substrates and grain boundaries, and is only rough under about 2 nm. Water's chemical potential is counted from a free molecule's energy at 0 K, and is more negative when it's hotter or drier. 55 of the 55 planned films had ended, and a face isn't listed if all its films left their phase or lost their gap, or if it's polar and none has such ions. A film that is held by symmetry leaves its phase when let go. A method that lacks any face gives no crossing. A film whose outer layers have turned into another phase isn't used.", "known_errors": ["r²SCAN+rVV10's bare surface energies, as means over Wulff shapes, against 17 measured on oxides, nearly all by calorimetry on powders: 28% off on average (our mark is 25%), and 7 are too large in size; the changes between them are 79% off (mark 50%), and 37 of 49 go the right way. This missed our marks. The measurements disagree too: monoclinic ZrO2 has 3.45 J/m² by its heat of solution (Radha et al., 2009), and 1.93 by that of adsorbing water (Drazin and Castro, 2015).", "r²SCAN+rVV10's shifts of the outer atoms, against 18 from diffraction on TiO2, Al2O3, MgO and ZnO: 64% off on average (our mark is 40%), and 12 are too large in size; 16 of 18 have the right sign. This missed our marks.", "r²SCAN+rVV10's adsorption energies of water, with no vibrations, against 10 heats measured on oxides' powders: 39% off on average (our mark is 25%), and 10 are too large in size; the changes between them are 59% off (mark 50%), and 26 of 33 go the right way. This missed our marks.", "r²SCAN+rVV10's adsorption energies of water and ammonia, with no vibrations, against 6 from thermal desorption off single faces of TiO2 and MgO: 24% off on average (our mark is 25%), and 5 are too large in size; the changes between them are 40% off (mark 50%), and 6 of 6 go the right way. This met our marks.", "r²SCAN+rVV10's surface energies with water, against 7 measured on powders: 62% off on average (our mark is 25%), and 0 are too large in size; the changes between them are 92% off (mark 50%), and 13 of 17 go the right way. This missed our marks.", "r²SCAN+rVV10's crossing sizes for bare spheres, from each phase's mean surface energy and with no allowance for its own shape or density, against the 3 under which HfO2 and ZrO2 are found tetragonal and TiO2 as anatase: HfO2 0.5 nm against 3.7 nm; ZrO2 has the same phase lower at every size, against 24 nm; TiO2 has the same phase lower at every size, against 13 nm (our mark is twofold). This missed our marks.", "A search with twice the effort, from another seed, found a lower form, by over 0.02 J/m², in 0 of 40 bare films that keep their phase. The largest gain was 0.00 J/m², or 0% of their mean surface energy.", "The records give the forms so found, but a film with no such start may have missed as much.", "In PBEsol, Quantum ESPRESSO's energies for each area differ from VASP's by 1.1% on average, in 82 of our bare films.", "On average over the 22 of our bare GaN films that had both, one-shot HSE06 differs from self-consistent HSE06 by 0.2% in the energy for each area, +0.15 eV (+2.4%) in the ionisation energy and -0.00 eV (-0.1%) in the gap.", "A search with twice the effort, from another seed, found a lower form, by over 0.02 J/m², in 3 of 34 films with an ending or moved ions that keep their phase. The largest gain was 0.09 J/m², or 8% of their mean surface energy.", "The records give the forms so found, but a film with no such start may have missed as much."], "crystals": {"wurtzite (P6₃mc)": {"energy_over_wurtzite (P6₃mc)_meV_per_cation": {"r²SCAN+rVV10": 0.0, "r²SCAN": 0.0, "PBEsol": 0.0, "LDA": 0.0, "one-shot HSE06": 0.0}, "r²SCAN+rVV10_volume_per_cation_A3": 22.79}, "layered hexagonal (P6₃/mmc)": {"energy_over_wurtzite (P6₃mc)_meV_per_cation": {"r²SCAN+rVV10": 491.3, "r²SCAN": 498.2, "PBEsol": 470.8, "LDA": 486.9, "one-shot HSE06": 494.8}, "r²SCAN+rVV10_volume_per_cation_A3": 22.32}, "body-centred tetragonal (P4₂/mnm)": {"energy_over_wurtzite (P6₃mc)_meV_per_cation": {"r²SCAN+rVV10": 125.9, "r²SCAN": 112.8, "PBEsol": 114.1, "LDA": 124.9, "one-shot HSE06": 104.0}, "r²SCAN+rVV10_volume_per_cation_A3": 23.84}, "zinc blende (F-43m)": {"energy_over_wurtzite (P6₃mc)_meV_per_cation": {"r²SCAN+rVV10": 13.6, "r²SCAN": 13.8, "PBEsol": 11.9, "LDA": 11.4, "one-shot HSE06": 17.9}, "r²SCAN+rVV10_volume_per_cation_A3": 22.8}, "rock salt (Fm-3m)": {"energy_over_wurtzite (P6₃mc)_meV_per_cation": {"r²SCAN+rVV10": 867.8, "r²SCAN": 929.5, "PBEsol": 873.2, "LDA": 872.5, "one-shot HSE06": 971.7}, "r²SCAN+rVV10_volume_per_cation_A3": 18.76}}, "bare": {"r²SCAN+rVV10_faces": {"wurtzite (P6₃mc)": {"(10-10)": {"J_per_m2": 2.1, "layers": 8}, "(11-20)": {"J_per_m2": 2.19, "layers": 16}}, "layered hexagonal (P6₃/mmc)": {"(0001)": {"J_per_m2": 0.64, "layers": 10}}, "body-centred tetragonal (P4₂/mnm)": {"(100)": {"J_per_m2": 1.49, "layers": 8}}, "zinc blende (F-43m)": {"(110)": {"J_per_m2": 2.26, "layers": 16, "percent_of_the_particle's_area": 100}}, "rock salt (Fm-3m)": {"(100)": {"J_per_m2": 1.4, "layers": 12, "percent_of_the_particle's_area": 100}, "(110)": {"J_per_m2": 2.36, "layers": 10, "percent_of_the_particle's_area": 0}}}, "against_the_wurtzite (P6₃mc)_phase": {"layered hexagonal (P6₃/mmc)": {"films": {"r²SCAN+rVV10": "lower under 0.84 nm", "r²SCAN": "lower under 0.84 nm", "PBEsol": "lower under 0.83 nm", "LDA": "lower under 0.81 nm", "one-shot HSE06": "lower under 0.85 nm"}}, "body-centred tetragonal (P4₂/mnm)": {"films": {"r²SCAN+rVV10": "lower under 1.4 nm", "r²SCAN": "lower under 1.5 nm", "PBEsol": "lower under 1.4 nm", "LDA": "lower under 1.3 nm", "one-shot HSE06": "lower under 1.6 nm"}}, "zinc blende (F-43m)": {"films": {"r²SCAN+rVV10": "lower at no size", "r²SCAN": "lower at no size", "PBEsol": "lower at no size", "LDA": "lower at no size", "one-shot HSE06": "lower at no size"}}, "rock salt (Fm-3m)": {"films": {"r²SCAN+rVV10": "lower at no size over 0.5 nm", "r²SCAN": "lower at no size over 0.5 nm", "PBEsol": "lower at no size over 0.5 nm", "LDA": "lower at no size over 0.5 nm", "one-shot HSE06": "lower at no size over 0.5 nm"}}}}, "with water at a chemical potential of −1.5 eV": {"r²SCAN+rVV10_faces": {"wurtzite (P6₃mc)": {"(10-10)": {"J_per_m2": 0.97, "layers": 6, "H2O_per_nm2": 6.1, "percent_of_the_particle's_area": 74, "cell": "2×1", "grooved_or_stepped": true}, "(0001)": {"J_per_m2": 1.35, "layers": 10, "H2O_per_nm2": 4.3, "percent_of_the_particle's_area": 26, "cell": "2×2", "with": "OH⁻ added on the polarisation's positive face and H⁺ added on its negative one"}, "(11-20)": {"J_per_m2": 1.34, "layers": 10, "H2O_per_nm2": 10.5, "percent_of_the_particle's_area": 0}}, "body-centred tetragonal (P4₂/mnm)": {"(100)": {"J_per_m2": 0.82, "layers": 6, "H2O_per_nm2": 5.7, "cell": "2×1", "grooved_or_stepped": true}}, "zinc blende (F-43m)": {"(110)": {"J_per_m2": 1.34, "layers": 10, "H2O_per_nm2": 5.2, "percent_of_the_particle's_area": 100, "cell": "2×2"}}, "rock salt (Fm-3m)": {"(100)": {"J_per_m2": 0.17, "layers": 8, "H2O_per_nm2": 5.6, "percent_of_the_particle's_area": 0, "cell": "2×2"}, "(110)": {"J_per_m2": 0.03, "layers": 10, "H2O_per_nm2": 9.9, "percent_of_the_particle's_area": 100, "cell": "2×2"}}}, "against_the_wurtzite (P6₃mc)_phase": {"body-centred tetragonal (P4₂/mnm)": {"films": {"r²SCAN+rVV10": "lower at no size over 0.5 nm", "r²SCAN": "lower at no size over 0.5 nm", "PBEsol": "lower at no size over 0.5 nm", "LDA": "lower at no size over 0.5 nm", "one-shot HSE06": "lower at no size over 0.5 nm"}}, "zinc blende (F-43m)": {"films": {"r²SCAN+rVV10": "lower at no size", "r²SCAN": "lower at no size", "PBEsol": "lower at no size", "LDA": "lower at no size", "one-shot HSE06": "lower at no size"}, "particles": {"r²SCAN+rVV10": "lower at no size", "r²SCAN": "lower at no size", "PBEsol": "lower at no size", "LDA": "lower at no size", "one-shot HSE06": "lower at no size"}}, "rock salt (Fm-3m)": {"films": {"r²SCAN+rVV10": "lower at no size over 0.5 nm", "r²SCAN": "lower at no size over 0.5 nm", "PBEsol": "lower at no size over 0.5 nm", "LDA": "lower at no size over 0.5 nm", "one-shot HSE06": "lower at no size over 0.5 nm"}, "particles": {"r²SCAN+rVV10": "lower under 1.2 nm", "PBEsol": "lower under 1.1 nm", "one-shot HSE06": "lower under 1.1 nm"}}}}, "with water at a chemical potential of −1.0 eV": {"r²SCAN+rVV10_faces": {"wurtzite (P6₃mc)": {"(10-10)": {"J_per_m2": 0.48, "layers": 6, "H2O_per_nm2": 6.1, "percent_of_the_particle's_area": 49, "cell": "2×1", "grooved_or_stepped": true}, "(0001)": {"J_per_m2": 1.01, "layers": 10, "H2O_per_nm2": 4.3, "percent_of_the_particle's_area": 20, "cell": "2×2", "with": "OH⁻ added on the polarisation's positive face and H⁺ added on its negative one"}, "(11-20)": {"J_per_m2": 0.5, "layers": 10, "H2O_per_nm2": 10.5, "percent_of_the_particle's_area": 31}}, "body-centred tetragonal (P4₂/mnm)": {"(100)": {"J_per_m2": 0.34, "layers": 6, "H2O_per_nm2": 11.5, "cell": "2×1"}}, "zinc blende (F-43m)": {"(110)": {"J_per_m2": 0.61, "layers": 10, "H2O_per_nm2": 10.5, "percent_of_the_particle's_area": 100, "cell": "2×2"}}, "rock salt (Fm-3m)": {"(100)": {"J_per_m2": -0.28, "layers": 8, "H2O_per_nm2": 5.6, "cell": "2×2"}, "(110)": {"J_per_m2": -0.77, "layers": 10, "H2O_per_nm2": 9.9, "cell": "2×2"}}}, "against_the_wurtzite (P6₃mc)_phase": {"body-centred tetragonal (P4₂/mnm)": {"films": {"r²SCAN+rVV10": "lower at no size over 0.5 nm", "r²SCAN": "lower at no size over 0.5 nm", "PBEsol": "lower at no size over 0.5 nm", "LDA": "lower at no size over 0.5 nm", "one-shot HSE06": "lower at no size over 0.5 nm"}}, "zinc blende (F-43m)": {"films": {"r²SCAN+rVV10": "lower at no size", "r²SCAN": "lower at no size", "PBEsol": "lower at no size", "LDA": "lower at no size", "one-shot HSE06": "lower at no size"}, "particles": {"r²SCAN+rVV10": "lower under 3.1 nm", "r²SCAN": "lower at no size", "PBEsol": "lower at no size", "LDA": "lower at no size", "one-shot HSE06": "lower at no size"}}, "rock salt (Fm-3m)": {"films": {"r²SCAN+rVV10": "lower at no size over 0.5 nm", "r²SCAN": "lower at no size over 0.5 nm", "PBEsol": "lower at no size over 0.5 nm", "LDA": "lower at no size over 0.5 nm", "one-shot HSE06": "lower at no size over 0.5 nm"}}}}}